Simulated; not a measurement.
{"title": "On fluorinated wurtzite ZnO(10-10), with 11.9 F per nm², one Zn atom takes 1 NH₂ in exchange for the surface's halide", "sort": "ligand exchange", "process": "A model of a step in thermal atomic layer etching. Materials and reagents are varied systematically, so this pair needn't be a known or workable etch.", "surface": "fluorinated wurtzite ZnO(10-10), with 11.9 F per nm². The reacting atom is one of the top Zn atoms, chosen for its bonds to F. It starts with 4 F and 1 O as neighbours, of which no F is terminal.", "notation": "Each energy is that of its equation's right side less the left, so it's negative where energy is released. What isn't in square brackets is a gas.", "series": [{"series": "On fluorides and fluorinated surfaces, a metal atom takes 1 NH₂ in exchange for the surface's halide", "what_changes": "the surface", "here": "fluorinated wurtzite ZnO(10-10), with 11.9 F per nm²"}, {"series": "On fluorinated wurtzite ZnO(10-10), with 11.9 F per nm², one Zn atom takes 1 of an anionic ligand in exchange for the surface's halide", "what_changes": "the ligand", "here": "NH₂"}, {"series": "On fluorinated wurtzite ZnO(10-10), with 11.9 F per nm², one Zn atom takes one NH₂ after another", "what_changes": "their number", "here": 1}], "method": {"slab": "The slab was cut from the bulk crystal, with 4 bilayers, of which the lowest 2 are held. Some of the top layer's O were each exchanged for two F, at places that were sought with the learned potential PET-MAD and ranked in r²SCAN+rVV10. That layer is an oxyfluoride, with about a quarter of the F below the surface. Its back has the same ending, which is held too. For this record DFT relaxed all but the 72 held atoms of the slab's 144 (Zn₆₄O₄₈F₃₂), in a periodic cell of 12.23 by 12.23 Å at 116° (1.34 nm²) that is 32.5 Å high.", "dft": "Plane-wave PAW DFT in our DFT code, with a cutoff of 570 eV (around which the plane waves fade out), the Γ point alone, Gaussian smearing of 0.02 eV and a dipole correction. Each gas is one molecule in a box, at the same cutoff. Structures were converged on r²SCAN+rVV10's own forces, to 0.03 eV/Å unless a doubt says otherwise, by our optimiser, in which a learned potential only chooses the next point. Each energy is then a single point with a search for lower electronic states, magnetic ones included. The values in HSE06-D3(BJ), rev-vdW-DF2, RPBE and ωB97M-V are such single points on r²SCAN+rVV10's structures, and not those methods' own minima or saddles. RPBE has no dispersion term, so can put a state that dispersion binds, as it does a large adsorbed molecule, far too high.", "search": "Each changed surface was searched with the potential PET-MAD-S 1.6, learned from r²SCAN without spin, with D3(BJ) added, in 144 to 624 relaxations from random starts, short hot dynamics, ligands placed anew and hops of anions. Only forms in which every ligand is whole and bonded to the reacting atom, and no other metal atom has moved by over 1.6 Å, were counted. Those counts include a deeper search, from new starts and with more moves of anions, for the surface without its Zn atom and 2 F. The vacancy was also searched without the limit on moves, which gained 0.1 eV at most. Molecules' shapes and spins were searched with the learned potential OrbMol-v2. DFT relaxed the lowest one or few of each, and its own lowest is given. A lower form may exist."}, "known_errors": ["This sort missed our check against the temperatures at which chlorosilanes and TiCl₄ begin to etch fluoride powders, which tests only an order. Over 17 cases, the energy of an atom's whole removal from one flat face in r²SCAN+rVV10 put 28 of 38 like pairs (74%) in the measured order, where the mark was 75% and chance gives 50%. Those cases rest on seven slabs, and no other ligand or sort of surface was tested.", "A search with twice the effort and another seed led DFT to a form of one of the changed surfaces over 0.1 eV lower in 11 of 46 repeated cases (by up to 1.33 eV). Those repeats were made without any deeper search. On halides, slabs with 1.5 to 2.1 times the atoms changed 12 cases' energies by 0.076 eV on average (2.1% of their mean size), and by at most 0.22. VASP, on the same structures and where it found the same total moments, changed 26 cases' energies by 0.035 eV on average (1.3% of their mean size), and by at most 0.18. A finer k-mesh changed 24 cases' energies by 0.007 eV on average (0.2% of their mean size), and by at most 0.08.", "With two or more ligands on the atom, one search alone can miss a far lower form. ", "Molecules and crystals passed our check of the changes between like cases, against measured or tabulated enthalpies, which include the vibrations that these energies lack. r²SCAN+rVV10's mean errors, with their shares of the enthalpies' mean size, were 0.17 eV (5%) for 19 sublimations of halides, 0.10 eV (9%) for 13 gaseous dimers and adducts, 0.31 eV (33%) for 9 gas reactions that each exchange two to four F for Cl (half of it from InF₃ alone) and 0.33 eV (35%) for 4 reactions that form gaseous acetylacetonates. In the first two groups its values mostly lie above the enthalpies. On r²SCAN+rVV10's structures the four shares were 4, 8, 50 and 52% in HSE06-D3(BJ); 11, 10, 39 and 46% in rev-vdW-DF2; 43, 42, 41 and 53% in RPBE; 4, 5, 35 and 24% in ωB97M-V.", "Energies are electronic ones, extrapolated to no smearing, with no zero-point, thermal or entropy terms and no spin–orbit coupling. They hold for this slab and coverage, and the slab's size wasn't varied for this case.", "These are differences between minima. No barrier was calculated, nor any decomposition of the ligands, and each gas is the one written molecule, though some would condense or form larger ones."], "values": [{"quantity": "energy to take up the last ligand from its acid", "definition": "[the starting surface] + NH₃ → [the surface with 1 NH₂ on its Zn atom and 1 F fewer] + HF", "eV": {"r²SCAN+rVV10": 0.0, "HSE06-D3(BJ)": -0.09, "rev-vdW-DF2": -0.13, "RPBE": 0.02, "ωB97M-V": -0.02}, "agreement": "The 4 methods with dispersion span 0.13 eV."}, {"quantity": "energy for the atom to leave with its ligands", "definition": "[the surface with 1 NH₂ on its Zn atom and 1 F fewer] → [the surface without its Zn atom and 2 F] + ZnF(NH₂)", "eV": {"r²SCAN+rVV10": 3.22, "HSE06-D3(BJ)": 3.1, "rev-vdW-DF2": 2.75, "RPBE": 1.84, "ωB97M-V": 3.15}, "agreement": "The 4 methods with dispersion agree on the sign, and span 0.47 eV, or 15% of r²SCAN+rVV10's value. RPBE, without dispersion, has the same sign as r²SCAN+rVV10."}, {"quantity": "energy for the atom to leave as its plain halide", "definition": "[the starting surface] → [the surface without its Zn atom and 2 F] + ZnF₂", "eV": {"r²SCAN+rVV10": 2.76, "HSE06-D3(BJ)": 2.6, "rev-vdW-DF2": 2.21, "RPBE": 1.41, "ωB97M-V": 2.68}, "agreement": "The 4 methods with dispersion agree on the sign, and span 0.55 eV, or 20% of r²SCAN+rVV10's value. RPBE, without dispersion, has the same sign as r²SCAN+rVV10."}, {"quantity": "energy of the whole removal from this site", "definition": "[the starting surface] + NH₃ → [the surface without its Zn atom and 2 F] + ZnF(NH₂) + HF", "eV": {"r²SCAN+rVV10": 3.22, "HSE06-D3(BJ)": 3.01, "rev-vdW-DF2": 2.63, "RPBE": 1.86, "ωB97M-V": 3.13}, "agreement": "The 4 methods with dispersion agree on the sign, and span 0.59 eV, or 18% of r²SCAN+rVV10's value. RPBE, without dispersion, has the same sign as r²SCAN+rVV10."}], "notes": ["Around the vacancy, 1 of the surface's own O has changed site. That state's energy includes this, on which the methods can differ much."], "states": {"about": "All of these are r²SCAN+rVV10's, unless a key names another method. An atom's number is its place in the cell, and a bonded neighbour is any atom within about 1.3 times the sum of the covalent radii. A slab's gap and edges are those of the whole thin slab at its k-points, surface states and underside included, so they aren't the material's own. Where a molecule has no bound empty level, its LUMO is a state of its box. The dipole is the whole cell's, and is positive where its positive end is on top. Numbers differ from state to state. Positions are those of the reacting atom, its ligands and their bonded neighbours, or of the atoms around a vacancy, with the vacuum along +z.", "each": [{"state": "the starting surface", "formula": "Zn₆₄O₄₈F₃₂", "bonded_neighbours_Å": {"Zn131": "F139 1.92, F144 1.94, F122 2.08, F107 2.23, O117 2.01"}, "bonds_that_tie_it_to_the_surface_Å": {"Zn131": [1.92, 1.94, 2.01, 2.08, 2.23]}, "bader_charges_e": {"Zn131": 1.46}, "gap_eV": {"r²SCAN+rVV10": 1.79, "HSE06-D3(BJ)": 3.08}, "band_edges_from_the_vacuum_eV": {"r²SCAN+rVV10": {"highest_filled": -7.93, "lowest_empty": -6.14}, "HSE06-D3(BJ)": {"highest_filled": -8.88, "lowest_empty": -5.8}}, "dipole_e_Å": -0.04, "positions_Å": "F107 -1.09 4.79 15.83; O117 0.61 7.13 16.27; F122 1.87 4.48 16.88; Zn131 0.19 5.58 17.47; F139 -0.90 4.21 18.26; F144 0.99 6.71 18.82"}, {"state": "the surface with 1 NH₂ on its Zn atom and 1 F fewer", "formula": "Zn₆₄NH₂O₄₈F₃₁", "other_starts_relaxed_by_dft_lie_higher_by_eV": [0.17, 0.17], "bonded_neighbours_Å": {"Zn131": "N144 1.97, F143 1.97, F122 2.13, O117 2.01"}, "bonds_that_tie_it_to_the_surface_Å": {"Zn131": [1.97, 2.01, 2.13]}, "ligands'_bonds_to_metal_atoms_Å": ["NH₂: N144–Zn131 1.97, N144–Zn136 1.99"], "rise_from_its_starting_place_Å": 0.08, "bader_charges_e": {"Zn131": 1.35, "N144": -1.22, "sum over the ligands": -0.45}, "gap_eV": {"r²SCAN+rVV10": 1.8, "HSE06-D3(BJ)": 3.08}, "band_edges_from_the_vacuum_eV": {"r²SCAN+rVV10": {"highest_filled": -7.59, "lowest_empty": -5.79}, "HSE06-D3(BJ)": {"highest_filled": -8.53, "lowest_empty": -5.45}}, "dipole_e_Å": 0.21, "positions_Å": "O117 0.60 7.09 16.30; F122 1.87 4.48 16.91; Zn131 0.16 5.58 17.55; Zn136 -1.41 2.52 17.67; F143 1.09 6.73 18.87; N144 -1.03 4.30 18.46; H145 -0.65 4.15 19.40; H146 -1.93 4.75 18.64"}, {"state": "NH₃", "formula": "NH₃", "bonded_neighbours_Å": {"H1": "N2 1.01"}, "bader_charges_e": {"H1": 0.35, "N2": -1.05}}, {"state": "HF", "formula": "HF", "bonded_neighbours_Å": {"H1": "F2 0.92"}, "bader_charges_e": {"H1": 0.72, "F2": -0.72}}, {"state": "the surface without its Zn atom and 2 F", "formula": "Zn₆₃O₄₈F₃₀", "other_starts_relaxed_by_dft_lie_higher_by_eV": [0.12, 0.54, 0.57], "bonded_neighbours_Å": {"F141": "Zn113 2.04, Zn101 2.05, Zn132 2.16", "F122": "Zn110 1.92, Zn115 1.98", "Zn113": "O126 1.84, O97 1.94, F124 1.99, F141 2.04", "Zn112": "O127 1.84, O95 1.94, F124 1.99, F106 2.04", "Zn101": "O99 1.93, O79 1.94, O76 1.96, F141 2.05", "Zn135": "O128 1.86, O120 1.96, F139 1.93, F106 2.23", "Zn91": "O78 1.94, O96 1.94, O76 1.95, F106 2.04", "O117": "Zn90 1.93, Zn109 1.94, Zn132 1.97, Zn130 2.05"}, "gap_eV": {"r²SCAN+rVV10": 1.8, "HSE06-D3(BJ)": 3.09}, "dipole_e_Å": 0.03, "positions_Å": "Zn91 -0.54 4.08 14.19; Zn101 1.22 6.85 14.25; Zn112 -2.98 5.39 16.13; Zn113 -1.09 8.41 16.19; O117 2.30 10.07 16.04; F122 2.46 4.15 17.10; Zn135 -1.55 2.36 17.23; F141 0.70 7.43 16.14"}, {"state": "ZnF(NH₂)", "formula": "ZnNH₂F", "bonded_neighbours_Å": {"Zn1": "F2 1.72, N3 1.79"}, "bader_charges_e": {"Zn1": 1.18, "F2": -0.71, "N3": -1.2}, "homo_lumo_gap_eV": {"r²SCAN+rVV10": 4.96, "HSE06-D3(BJ)": 5.76}, "positions_Å": "Zn1 7.69 8.42 7.80; F2 6.61 9.76 7.77; N3 8.91 7.12 7.72; H4 9.39 6.94 8.60; H5 8.54 6.23 7.40"}, {"state": "ZnF₂", "formula": "ZnF₂", "bonded_neighbours_Å": {"Zn1": "F3 1.71, F2 1.71"}, "bader_charges_e": {"Zn1": 1.36, "F3": -0.68}}]}, "run_times": ["r²SCAN+rVV10 relaxation in our DFT code, with the learned potential PET-MAD choosing the steps, 11 runs (141 to 146 atoms): 41 to 160 s each on 16 vCPUs (AMD EPYC, Intel Xeon, Intel Xeon 6975P-C).", "r²SCAN+rVV10 single point in our DFT code, with a search for lower electronic states, 11 runs (141 to 146 atoms): 67 to 201 s each on 16 vCPUs (AMD EPYC, Intel Xeon, Intel Xeon 6975P-C).", "search for low forms with the learned potential PET-MAD and D3(BJ), 6 runs (141 to 146 atoms): 1,619 to 4,819 s each on 16 vCPUs (AMD EPYC).", "search for low forms with the learned potential PET-MAD and D3(BJ) (144 atoms): 1,918 s on 32 vCPUs (AMD EPYC).", "rev-vdW-DF2 single point in our DFT code, with a search for lower electronic states, 4 runs (141 to 146 atoms): 48 to 118 s each on 16 vCPUs (AMD EPYC, Intel Xeon, Intel Xeon 6975P-C).", "RPBE single point in our DFT code, with a search for lower electronic states, 4 runs (141 to 146 atoms): 33 to 77 s each on 16 vCPUs (AMD EPYC, AMD EPYC 9R45, Intel Xeon).", "HSE06-D3(BJ) single point in our DFT code, with a search for lower electronic states (144 atoms): 15 s on one H200.", "ωB97M-V single point in our DFT code, with a search for lower electronic states (144 atoms): 29 s on one H200.", "HSE06-D3(BJ) single point in our DFT code, with a search for lower electronic states (146 atoms): 19 s on one H100.", "ωB97M-V single point in our DFT code, with a search for lower electronic states (146 atoms): 35 s on one H100.", "search for a molecule's low forms with the learned potential OrbMol-v2, 4 runs (2 to 5 atoms): 10 to 19 s each on 8 vCPUs (AMD EPYC, Intel Xeon).", "r²SCAN+rVV10 relaxation of a molecule in our DFT code, with the learned potential OrbMol-v2 choosing the steps, 4 runs (2 to 5 atoms): 12 to 57 s each on 16 vCPUs (AMD EPYC, Intel Xeon).", "r²SCAN+rVV10 single point of a molecule in our DFT code, with a search for lower electronic states, 4 runs (2 to 5 atoms): 30 to 123 s each on 8 vCPUs (AMD EPYC, Intel Xeon).", "rev-vdW-DF2 single point of a molecule in our DFT code, with a search for lower electronic states, 4 runs (2 to 5 atoms): 16 to 81 s each on 8 vCPUs (AMD EPYC, Intel Xeon).", "RPBE single point of a molecule in our DFT code, with a search for lower electronic states, 4 runs (2 to 5 atoms): 9 to 50 s each on 8 vCPUs (AMD EPYC, Intel Xeon).", "HSE06-D3(BJ) single point of a molecule in our DFT code, with a search for lower electronic states, 4 runs (2 to 5 atoms): 19 to 103 s each on 8 vCPUs (AMD EPYC, Intel Xeon).", "ωB97M-V single point of a molecule in our DFT code, with a search for lower electronic states, 3 runs (2 to 4 atoms): 60 to 191 s each on 8 vCPUs (AMD EPYC, Intel Xeon).", "HSE06-D3(BJ) single point in our DFT code, with a search for lower electronic states, 2 runs (141 atoms): 345 to 509 s each on 16 vCPUs (AMD EPYC, Intel Xeon).", "ωB97M-V single point in our DFT code, with a search for lower electronic states, 2 runs (141 atoms): 937 to 1,202 s each on 16 vCPUs (AMD EPYC).", "a run of our DFT code that needed more memory (5 atoms): 143 s on 8 vCPUs (Intel Xeon).", "ωB97M-V single point of a molecule in our DFT code, with a search for lower electronic states (5 atoms): 16 s on one H100."]}